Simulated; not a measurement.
{"formula": "InGeTe3", "space_group": "P-31m", "property": "surface energy and band edges", "of": {"face": "(0 0 0 1)", "termination": "3 Te, with Ge at 0.70 Å beneath it as cut"}, "method": {"name": "r²SCAN+rVV10 on a slab, with HSE06 for the band edges that are marked so", "program": "dft", "known_error": "In our tests on ten faces, ionisation energies were on average 0.4 eV off in HSE06 and 0.8 in r²SCAN, and up to 1.1 and 1.7 too low (MgO), and seven faces' affinities 0.3 and 0.4 eV off on average, and up to 0.9 and 1.2; the surface energy is untested."}, "notes": ["Layers, chains or molecules can stay where the learned potential left them, with forces under the limit, so the outer atoms' moves are unsure.", "The cut breaks no bond between nearest neighbours.", "The slab is bare and stoichiometric. A learned potential (PET-OMat) chose its cut and starting positions, from which r²SCAN+rVV10 relaxed it, with its middle held. A reconstruction may have been missed.", "The remaining notes are on the crystal's structure and ground state.", "Without spin–orbit coupling, a narrow gap in r²SCAN+rVV10 of a compound of Sb, Te, Hg or Tl can be too wide as well as too narrow.", "With spin–orbit coupling a gap in r²SCAN+rVV10 is usually too narrow, so it needn't be nearer the real one than the gap without."], "values": {"surface_energy_J_per_m2": 0.14, "cleavage_energy_meV_per_A2": 17.9, "ionisation_energy_eV": 5.44, "electron_affinity_eV": 4.71, "ionisation_energy_hse06_eV": 5.6, "electron_affinity_hse06_eV": 4.55, "gap_at_face_eV": 0.73, "tensile_surface_stress_averaged_over_directions_N_per_m": 0.1, "outer_atoms_move_out_from_slab_middle_A": {"Te": 0.0}}, "structure": {"cell": {"a": 7.145, "c": 7.215}, "sites": [["In", "2c", "1/3", "2/3", 0], ["Ge", "2e", 0, 0, 0.1667], ["Te", "6k", 0.3468, 0, 0.2639]], "relaxed_in": "r²SCAN+rVV10", "starting_structure": "a calculated one, made by putting other elements into a structure from the Materials Project or the Crystallography Open Database and relaxing it with the learned potential PET-OMat", "slab": {"atoms": 30, "thickness_A": 21.6, "surface_cell": {"a": 7.15, "b": 7.15, "gamma": 120.0}}}, "ground_state": {"method": "r²SCAN+rVV10", "program": "dft", "energy_above_hull_meV_per_atom": 0, "magnetic_order": "none"}, "notes_on_the_results": {"notes": ["The values leave out spin–orbit coupling, which takes the crystal's gap from 0.73 to 0.49 eV, and can move both band edges."]}, "run_times": {"this_property": ["The learned potential PET-OMat, first guess at the structure, which DFT may not use (10 atoms): 10 s on 4 vCPUs (AMD EPYC).", "The learned potential PET-OMat, screening and relaxations of candidate slabs, 3 runs (at most 128 atoms): from 46 s (1 face) to 3.2 min (13 faces) on 16 vCPUs (AMD EPYC), summing to 5.2 min.", "r²SCAN+rVV10 relaxation in a fixed cell, 6 runs (cell with vacuum): from 10 s (20 atoms, 16 k-points, 2 steps) to 2.4 min (80 atoms, 8 k-points, 4 steps) on 16 vCPUs (AMD EPYC), summing to 6.4 min.", "r²SCAN+rVV10 single point, 4 runs: from 10 s (10 atoms, 80 k-points) to 23 s (20 atoms, 16 k-points, cell with vacuum) on 4 vCPUs (AMD EPYC), summing to 70 s.", "r²SCAN+rVV10 single point, 8 runs: from 13 s (10 atoms, 120 k-points) to 1.8 min (80 atoms, 8 k-points, cell with vacuum) on 16 vCPUs (AMD EPYC), summing to 5.1 min.", "r²SCAN+rVV10 single point with band energies, 3 runs (cell with vacuum): from 21 s (30 atoms, 16 k-points, bands at 7 k-points) to 4.0 min (80 atoms, 8 k-points, bands at 11 k-points) on 16 vCPUs (AMD EPYC), summing to 5.5 min.", "r²SCAN+rVV10 single point with band energies (10 atoms, 4×4×4 k-mesh, bands at 1 k-point): 10 s on 4 vCPUs (AMD EPYC).", "HSE06 single point with band energies (10 atoms, 4×4×4 k-mesh, bands at 6 k-points): 54 s on 16 vCPUs (AMD EPYC).", "HSE06 single point, 2 runs (cell with vacuum): 4.4 min (20 atoms, 9 k-points) and 76 min (30 atoms, 6 k-points) on 16 vCPUs (AMD EPYC).", "HSE06 single point (50 atoms, 3 k-points, cell with vacuum): 97 min on 32 vCPUs (AMD EPYC).", "Together these used 80 vCPU-hours.", "These runs were for 3 cuts of its faces together."]}}